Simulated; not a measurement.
{"material": "amorphous Hf₃₅Sr₂₃Zr₂₂Al₂₀ oxide", "family": "amorphous high-κ oxides", "design": {"base": "Hf", "second": "Sr", "second_percent": 23, "third": "Zr", "third_percent": 22, "fourth": "Al", "fourth_percent": 20, "nitrogen": 0}, "nominal_atomic_percent": {"Al": 7.49, "Hf": 13.11, "O": 62.55, "Sr": 8.61, "Zr": 8.24}, "method": "One cell of this glass, which learned potentials quenched from the melt and DFT then relaxed. One cell's values scatter about the glass's. Springs kept the hot anions from pairing. So fast a quench leaves more disorder than a real glass has, and the composition may really crystallise or unmix. VASP then calculated the cells in r²SCAN+rVV10 at one k-point, without spin. A cell counts as relaxed if no force is over 0.15 eV/Å. A learned potential proposes how the ions follow a strain or a field, and directions in which it slides are pinned. That can leave one cell's modulus a fifth too high. The moduli are Voigt's averages, an upper bound. Neighbours are counted within 1.32 times the cation's usual distance to its three nearest anions, and their means are over the cations. The mean bond length averages each kind of bond's median. The formation energy is from the elements' crystals and molecules, whose runs had their own cutoff and k-meshes, with no correction. The electrons' responses are plain r²SCAN's. The spectrum is of independent electrons on a finer mesh, with the empty bands raised by HSE06's shift. Tauc's line is fitted where α is 30,000 to 200,000 per cm, and no gap is given where it ends well below the cells' lowest transitions. The index is at 633 nm, from ε∞ in a finite field, with that spectrum's dispersion.", "check_against_measurements": {"summary": "Against measurements on dense films and bulk glasses of oxides and oxynitrides, this method's mean error, and its root-mean-square error in a change, were: density 1% low and 5% (45 cases); Young's modulus 18% low and 21% (29 cases); index 1% high and 3% (34 cases); dielectric constant κ 3% low and 37% (76 cases); Tauc gap 13% low and 23% (31 cases, and 1 with no value). Over amorphous materials of all sorts, they were 1% high and 2% for 50 bond lengths, and 1% high and 13% for 53 coordination numbers. No formation energy or thermal conductivity was compared.", "properties": {"density": {"bar": "met", "least_change_taken_as_resolved": "12%"}, "Young's modulus": {"bar": "missed, with an error in a change of 21% (23% among films), against a bar of 11% and 64% for predicting no change", "least_change_taken_as_resolved": "26%"}, "refractive index": {"bar": "missed, with an error in a change of 4.1% among films, against a bar of 3.5% and 19% for predicting no change", "least_change_taken_as_resolved": "7%"}, "dielectric constant κ": {"bar": "missed, with an error in a change of 37% (45% among films), against a bar of 15% and 90% for predicting no change", "least_change_taken_as_resolved": "57%"}, "Tauc gap": {"bar": "missed, with an error in a change of 23%, against a bar of 9% and 39% for predicting no change", "least_change_taken_as_resolved": "26%"}, "mean bond length": {"bar": "missed, with an error in a change of 2.7% among films, against a bar of 2% and 22% for predicting no change", "least_change_taken_as_resolved": "4%"}, "mean coordination number": {"bar": "missed, with an error in a change of 13% (15% among films), against a bar of 10% and 69% for predicting no change", "least_change_taken_as_resolved": "17%"}}}, "atoms_in_the_cell": {"Al": 8, "Hf": 14, "O": 65, "Sr": 9, "Zr": 8}, "density_g_per_cm3": 6.191, "youngs_modulus_gpa": 112.92, "mean_coordination": 5.949, "mean_bond_length_angstrom": 2.186, "formation_energy_ev_per_atom": -3.541, "bulk_modulus_gpa": 100.342, "shear_modulus_gpa": 43.019, "failures": [], "structure_from_the_learned_potential": {"cubic_cell_side_angstrom": 11.241, "positions_angstrom": {"Al": [[9.81, 4.52, 4.225], [2.492, 8.747, 7.928], [1.391, 4.352, 7.902], [2.756, 2.021, 1.666], [2.405, 6.564, 5.803], [0.83, 6.816, 3.165], [11.056, 10.561, 10.087], [11.198, 6.781, 7.772]], "Hf": [[8.023, 5.373, 6.844], [6.437, 2.935, 0.323], [0.844, 4.588, 0.596], [11.154, 10.01, 5.823], [5.178, 8.429, 10.319], [6.745, 1.856, 7.959], [9.616, 2.18, 6.512], [3.648, 3.087, 9.898], [2.806, 6.33, 9.944], [3.028, 9.422, 4.863], [1.226, 10.025, 2.146], [4.475, 1.576, 4.901], [0.066, 2.102, 9.65], [4.619, 4.203, 6.512]], "O": [[3.52, 5.347, 5.308], [3.212, 2.698, 6.187], [1.496, 7.511, 8.689], [10.267, 5.755, 0.396], [9.498, 9.505, 4.679], [8.33, 0.778, 7.378], [10.212, 0.721, 10.704], [3.474, 1.387, 8.653], [3.078, 0.2, 5.465], [10.746, 6.043, 4.07], [1.243, 2.981, 1.86], [3.454, 2.287, 3.275], [7.981, 6.011, 8.879], [4.656, 6.756, 8.994], [5.112, 4.405, 10.8], [9.045, 3.797, 2.844], [8.429, 5.362, 4.919], [3.732, 9.252, 9.027], [2.223, 0.365, 1.505], [6.007, 1.047, 3.696], [6.563, 1.593, 9.974], [8.436, 7.56, 3.263], [5.654, 1.005, 6.576], [3.062, 4.615, 8.451], [5.02, 9.492, 4.895], [7.572, 1.832, 1.54], [2.754, 4.65, 11.106], [7.632, 10.273, 2.18], [7.803, 3.387, 7.082], [9.834, 9.409, 9.662], [1.025, 2.647, 7.717], [1.027, 10.112, 4.249], [1.864, 7.482, 4.431], [11.024, 0.668, 6.35], [5.313, 10.073, 0.1], [0.134, 8.106, 2.142], [10.575, 10.735, 2.208], [10.682, 3.407, 5.232], [4.21, 2.159, 0.485], [10.234, 6.953, 9.379], [1.701, 9.982, 6.956], [1.613, 5.469, 2.397], [5.642, 3.375, 5.019], [0.911, 0.226, 9.016], [1.202, 5.713, 6.774], [3.898, 7.279, 0.146], [6.262, 4.094, 2.095], [3.041, 9.339, 2.863], [0.575, 4.804, 9.404], [6.836, 9.024, 9.047], [1.36, 6.671, 0.057], [3.242, 7.946, 6.521], [7.738, 4.215, 10.643], [1.845, 2.394, 10.518], [10.546, 3.352, 11.105], [5.369, 3.477, 8.403], [9.825, 2.976, 8.565], [10.839, 8.062, 6.527], [9.004, 8.24, 0.521], [8.468, 1.866, 4.806], [7.955, 7.487, 6.44], [5.997, 5.626, 7.12], [6.7, 7.036, 10.816], [9.96, 5.469, 7.418], [0.85, 9.636, 11.238]], "Sr": [[10.148, 1.83, 1.76], [4.114, 5.43, 1.77], [7.38, 10.956, 5.278], [3.127, 11.116, 10.527], [7.732, 11.02, 10.997], [8.12, 5.812, 1.564], [5.25, 10.288, 2.451], [5.658, 8.135, 6.915], [1.709, 3.685, 4.279]], "Zr": [[6.101, 5.366, 9.362], [7.197, 2.742, 3.432], [9.319, 7.408, 5.034], [9.19, 9.252, 2.427], [8.326, 7.931, 9.73], [9.685, 4.779, 9.68], [2.142, 0.976, 7.252], [11.024, 7.781, 11.161]]}}, "structure_relaxed_by_dft": {"cubic_cell_side_angstrom": 11.225, "positions_angstrom": {"Al": [[9.796, 4.509, 4.218], [2.484, 8.738, 7.915], [1.387, 4.345, 7.894], [2.762, 2.008, 1.667], [2.391, 6.558, 5.79], [0.828, 6.801, 3.151], [11.04, 10.539, 10.065], [11.176, 6.773, 7.759]], "Hf": [[8.005, 5.364, 6.833], [6.423, 2.936, 0.343], [0.859, 4.564, 0.576], [11.14, 10.0, 5.81], [5.169, 8.423, 10.299], [6.732, 1.852, 7.953], [9.609, 2.184, 6.519], [3.653, 3.079, 9.876], [2.8, 6.32, 9.922], [3.021, 9.404, 4.853], [1.229, 9.993, 2.137], [4.474, 1.569, 4.906], [0.06, 2.091, 9.641], [4.599, 4.201, 6.509]], "O": [[3.5, 5.338, 5.293], [3.204, 2.692, 6.182], [1.488, 7.504, 8.675], [10.257, 5.738, 0.393], [9.492, 9.497, 4.665], [8.326, 0.771, 7.382], [10.201, 0.708, 10.704], [3.459, 1.379, 8.639], [3.068, 0.199, 5.449], [10.729, 6.026, 4.052], [1.25, 2.968, 1.855], [3.454, 2.27, 3.273], [7.976, 6.004, 8.857], [4.645, 6.749, 8.986], [5.113, 4.388, 10.778], [9.022, 3.794, 2.838], [8.416, 5.35, 4.908], [3.724, 9.241, 9.012], [2.231, 0.353, 1.498], [6.005, 1.039, 3.704], [6.552, 1.608, 9.971], [8.405, 7.558, 3.268], [5.643, 0.992, 6.572], [3.063, 4.604, 8.43], [5.014, 9.486, 4.886], [7.554, 1.824, 1.549], [2.774, 4.647, 11.086], [7.615, 10.26, 2.167], [7.793, 3.378, 7.079], [9.812, 9.399, 9.63], [1.007, 2.649, 7.705], [1.036, 10.108, 4.234], [1.84, 7.48, 4.426], [11.014, 0.671, 6.347], [5.31, 10.079, 0.086], [0.131, 8.086, 2.135], [10.569, 10.719, 2.209], [10.672, 3.398, 5.222], [4.202, 2.154, 0.485], [10.225, 6.941, 9.359], [1.695, 9.965, 6.937], [1.619, 5.46, 2.384], [5.643, 3.371, 5.023], [0.91, 0.218, 9.003], [1.199, 5.71, 6.774], [3.886, 7.283, 0.146], [6.243, 4.097, 2.1], [3.043, 9.31, 2.853], [0.587, 4.799, 9.401], [6.816, 9.007, 9.021], [1.36, 6.644, 0.055], [3.234, 7.936, 6.509], [7.729, 4.219, 10.637], [1.834, 2.417, 10.498], [10.528, 3.337, 11.09], [5.349, 3.461, 8.379], [9.803, 2.972, 8.562], [10.825, 8.055, 6.517], [8.993, 8.23, 0.516], [8.456, 1.871, 4.815], [7.941, 7.473, 6.432], [5.981, 5.614, 7.119], [6.688, 7.028, 10.799], [9.947, 5.456, 7.396], [0.851, 9.612, 11.211]], "Sr": [[10.135, 1.831, 1.776], [4.109, 5.444, 1.781], [7.377, 10.934, 5.273], [3.121, 11.098, 10.508], [7.733, 11.021, 10.977], [8.11, 5.807, 1.573], [5.234, 10.311, 2.432], [5.649, 8.123, 6.902], [1.709, 3.671, 4.265]], "Zr": [[6.101, 5.363, 9.36], [7.178, 2.742, 3.445], [9.315, 7.397, 5.032], [9.175, 9.242, 2.421], [8.319, 7.924, 9.706], [9.667, 4.77, 9.685], [2.126, 0.975, 7.231], [11.013, 7.762, 11.143]]}}, "run_times": ["melt and quench on the learned potential PET-MAD-S 1.6 (with VASP's single points, to correct its pressure), 6 runs (99 to 104 atoms): 8,003 to 12,975 s each on 4 vCPUs (AMD EPYC).", "r²SCAN+rVV10 relaxation in VASP, 6 runs (99 to 104 atoms): 358 to 621 s each on 16 vCPUs (AMD EPYC).", "r²SCAN response to a field in VASP, 4 runs (99 to 101 atoms): 1,465 to 3,751 s each on 16 vCPUs (AMD EPYC).", "r²SCAN+rVV10 force constants in VASP, 4 runs (99 to 101 atoms): 785 to 1,012 s each on 16 vCPUs (AMD EPYC).", "r²SCAN+rVV10 elastic constants in VASP, 6 runs (99 to 104 atoms): 895 to 2,271 s each on 16 vCPUs (AMD EPYC).", "HSE06 levels in VASP, 4 runs (99 to 101 atoms): 174 to 330 s each on 16 vCPUs (AMD EPYC, Intel Xeon).", "r²SCAN optical spectrum in VASP, 4 runs (99 to 101 atoms): 760 to 1,365 s each on 16 vCPUs (AMD EPYC)."]}